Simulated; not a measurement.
{"formula": "La6Ge2Te3Se", "space_group": "C2/m", "property": "Bader charges", "method": {"name": "r²SCAN+rVV10, with Bader's analysis of the density", "program": "our DFT code", "known_error": "In our tests on over 100 crystals, our DFT code's and VASP's mean charges of an element differed by 0.01 e in the median, and by about 0.3 e at most, in perchlorates, where our DFT code's match a calculation with all the electrons."}, "notes": ["A Bader charge is not an oxidation state: in a salt it's usually smaller, and in an alloy it also counts how the atoms share the space.", "Our own script averages the atoms' charges, and gives any maximum of the density on a bond between two like atoms of a non-metal or metalloid to those atoms.", "Electrons between the atoms, as in an electride, count as an atom's unless the density has a maximum there.", "The values leave out spin–orbit coupling."], "values": {"mean_charges_e": {"La": 1.56, "Ge": -1.92, "Te": -1.35, "Se": -1.46}, "mean_basin_volumes_Å3": {"La": 24.3, "Ge": 37.3, "Te": 42.8, "Se": 34.7}}, "structure": {"cell": {"a": 19.65, "b": 4.459, "c": 9.03, "beta": 104.49}, "sites": [["La", "4i", 0.1642, 0, 0.6008], ["La", "4i", 0.1724, 0, 0.069], ["La", "4i", 0.4923, 0, 0.2571], ["Ge", "4i", 0.3348, 0, 0.1702], ["Te", "2a", 0, 0, 0], ["Te", "4i", 0.3353, 0, 0.6664], ["Se", "2c", 0, 0, 0.5]], "relaxed_in": "r²SCAN+rVV10", "starting_structure": "a calculated one from the Alexandria database"}, "ground_state": {"method": "r²SCAN+rVV10", "program": "our DFT code", "energy_above_hull_meV_per_atom": 9, "magnetic_order": "none"}, "run_times": {"this_property": ["Our DFT code, r²SCAN+rVV10 single point with Bader charges (12 atoms, 270 k-points): 32 s on 16 vCPUs (AMD EPYC)."]}}